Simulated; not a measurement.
{"formula": "PbWO4", "space_group": "I4_1/a", "property": "the elastic constants, and the bulk, shear and Young's moduli", "method": {"name": "small strains, starting from the crystal as relaxed in r²SCAN", "program": "VASP 6.6.1", "run_in": "r²SCAN", "as_run": ["VASP strained the relaxed crystal, in r²SCAN."], "in_general": "The cell is strained slightly along each independent direction, its atoms are relaxed, and the elastic constants are read from the stresses, in the ground state's own method and magnetic order. The moduli are Hill's means for a dense polycrystal at 0 K. They say how a perfect crystal gives at first, and nothing of when it yields or breaks. Our DFT code, VASP or ABINIT gives the forces and stresses, and our own scripts fit the constants to them. Outside our DFT code they also relax the atoms, and they correct VASP's stress for its cutoff."}, "notes": ["VASP strained the relaxed crystal, in r²SCAN."], "structure": {"origin_choice": 2, "cell": {"a": 5.485, "c": 12.037}, "sites": [["Pb", "4a", 0, 0.25, 0.125], ["W", "4b", 0, 0.25, 0.625], ["O", "16f", 0.1416, 0.0182, 0.7073]], "relaxed_in": "r²SCAN", "starting_structure": "a measured one from the Crystallography Open Database"}, "values": {"bulk_modulus_in_GPa": 75, "shear_modulus_in_GPa": 27, "Young's_modulus_in_GPa": 72}, "notes_on_the_results": {"notes": ["Elastic constants in GPa (atoms relaxed under strains of about 1%, x along a and y in the plane of a and b): C₁₁ = 114, C₁₂ = 70.2, C₁₃ = 53.9, C₃₃ = 98.9, C₄₄ = 25.8, C₆₆ = 40.9, C₁₆ = −13.2.", "A polycrystal, by Hill's mean: bulk modulus 75.3 GPa, shear modulus 26.7 GPa, Young's modulus 71.6 GPa, Poisson's ratio 0.34."]}, "run_times": {"this_calculation": ["The learned potential PET-OMat, finite-difference Hessian to precondition DFT's relaxation, 5 runs (12 atoms): 8 to 11 s each on 4 vCPUs (AMD EPYC), summing to 50 s.", "VASP, r²SCAN relaxation in a fixed cell for the elastic constants, 5 runs (12 atoms, 128 k-points): from 4.0 min (3 steps) to 24 min (8 steps) on 16 vCPUs, summing to 59 min.", "Together these used 16 vCPU-hours."]}}